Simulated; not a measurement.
{"material": "amorphous B₂Hf₂O₇ on InP", "family": "amorphous insulators on silicon, germanium and other cubic channels", "design": {"channel": "InP", "host": "Hf", "guest": "B", "share": 0.5, "nitrogen": 0}, "what": "one cell of amorphous B₂Hf₂O₇", "formula": "Hf20B20O70", "method": "Quenched from the melt with the learned potential PET-MAD, which also gave the vibrations, and relaxed with its cell in r²SCAN (our DFT code). The gap with vibrations is from one snapshot, so its difference from the gap at rest is noisy. A gap is at Γ. It passes over one filled level for every 20 anions, and up to as many empty ones that are spread over fewer than ten atoms. The optical permittivity is from r²SCAN in VASP.", "check_against_measurements": {"summary": "This method failed its check, against internal photoemission from one group on 12 channels and photoemission from seven groups on silicon. Between channels, a change in the insulator's conduction edge over the channel's valence edge was 0.68 eV off (root mean square), where 0.5 was allowed and predicting no change gives 0.70. A change of insulator was 0.69 eV off for electrons, against 0.64, and 0.87 for holes, against 0.92. Without silica, both were about twice as far off as predicting no change. Against internal photoemission, the conduction edges of insulators other than silica lay 0.5 eV too low on silicon, on average, and 0.5 eV too high on germanium. Barriers for holes were 0.7 eV too high on average, and Al₂O₃'s and HfO₂'s on silicon 0.9 to 2.3 eV too high. Nine of the alloy channels weren't compared, SiGe among them. The channel's gap, which the barrier for electrons subtracts, is unchecked, as are the density, the permittivity and the bonds.", "properties": {}}, "caveats": ["By our own rule, a cell is partly crystallised if its cations' strongest Bragg peak is over half a perfect crystal's. Glassy ones have 0.15 to 0.4 of it, and some lie between.", "The hybrid's gaps of these glasses can miss those of real films by about 2 eV either way. Silica's is 9.9 eV against a measured 8.9 (Afanas'ev and Stesmans, 2000)."], "quench_ps": 14.1, "partly_crystallised": false, "density_g_cm3": 5.459, "optical_permittivity_zz": 2.972, "gap_ev": {"r2scan": 4.958, "hse06": 6.094, "dielectric_dependent_pbe0": 7.719, "dielectric_dependent_pbe0_with_vibrations": 7.094}, "cations": {"B": {"anions_around": 3.05, "median_bond_angstrom": 1.374}, "Hf": {"anions_around": 5.9, "median_bond_angstrom": 2.092}}, "largest_force_left_ev_angstrom": 0.038, "structure_from_learned_potential": {"lattice_angstrom": [[11.467, 0.0, 0.0], [0.0, 11.467, 0.0], [0.0, 0.0, 11.467]], "sites_fractional": [["B", 0.3573, 0.3484, 0.8306], ["O", 0.3911, 0.4992, 0.4601], ["O", 0.2178, 0.3116, 0.2352], ["B", 0.8064, 0.5906, 0.8162], ["O", 0.1221, 0.903, 0.5778], ["O", 0.7222, 0.5945, 0.1973], ["O", 0.1749, 0.7713, 0.1843], ["Hf", 0.8981, 0.0469, 0.0925], ["O", 0.3669, 0.3644, 0.7158], ["O", 0.2866, 0.002, 0.653], ["O", 0.9983, 0.4214, 0.716], ["O", 0.3645, 0.176, 0.2677], ["O", 0.671, 0.4525, 0.0258], ["O", 0.9235, 0.8904, 0.7485], ["Hf", 0.7204, 0.4152, 0.2068], ["B", 0.6721, 0.566, 0.6342], ["Hf", 0.0219, 0.0502, 0.5162], ["O", 0.5519, 0.5725, 0.6121], ["B", 0.6681, 0.3051, 0.5746], ["Hf", 0.3466, 0.6168, 0.9618], ["O", 0.7857, 0.2966, 0.5513], ["B", 0.2793, 0.8093, 0.1534], ["B", 0.9124, 0.3861, 0.7836], ["O", 0.5833, 0.2789, 0.4912], ["Hf", 0.1533, 0.4945, 0.1893], ["O", 0.8324, 0.752, 0.2816], ["O", 0.4937, 0.8031, 0.4479], ["O", 0.4792, 0.0599, 0.7117], ["O", 0.8844, 0.2721, 0.8138], ["Hf", 0.6306, 0.6323, 0.0292], ["Hf", 0.5022, 0.3783, 0.0429], ["O", 0.7407, 0.0655, 0.7343], ["O", 0.9965, 0.1071, 0.6739], ["O", 0.7713, 0.6488, 0.9266], ["B", 0.4172, 0.8933, 0.463], ["B", 0.2393, 0.9219, 0.5777], ["O", 0.9551, 0.9702, 0.9485], ["Hf", 0.9954, 0.7811, 0.6351], ["O", 0.4481, 0.007, 0.4481], ["O", 0.349, 0.2687, 0.0784], ["O", 0.9719, 0.7367, 0.0304], ["Hf", 0.4612, 0.3952, 0.5783], ["B", 0.871, 0.5509, 0.5276], ["O", 0.0256, 0.3902, 0.1249], ["O", 0.9588, 0.9271, 0.2153], ["B", 0.3095, 0.2499, 0.1951], ["B", 0.3939, 0.9788, 0.699], ["Hf", 0.0048, 0.7511, 0.1925], ["Hf", 0.0824, 0.4525, 0.5681], ["O", 0.9305, 0.879, 0.4931], ["B", 0.6448, 0.0638, 0.2168], ["O", 0.5632, 0.3539, 0.2057], ["O", 0.752, 0.0139, 0.1914], ["Hf", 0.8363, 0.9361, 0.3537], ["Hf", 0.6117, 0.9643, 0.7711], ["B", 0.2196, 0.6378, 0.7144], ["O", 0.8047, 0.1381, 0.9667], ["Hf", 0.5038, 0.7095, 0.7258], ["O", 0.8326, 0.3223, 0.1028], ["O", 0.5869, 0.2662, 0.943], ["O", 0.2069, 0.5438, 0.644], ["O", 0.3083, 0.8609, 0.5019], ["O", 0.7008, 0.5856, 0.7458], ["O", 0.3239, 0.0772, 0.0031], ["O", 0.5213, 0.6751, 0.8927], ["O", 0.6235, 0.3604, 0.667], ["O", 0.9118, 0.4444, 0.4823], ["O", 0.5477, 0.0352, 0.1549], ["O", 0.7896, 0.3552, 0.3492], ["O", 0.3879, 0.4347, 0.909], ["O", 0.8367, 0.4628, 0.8431], ["O", 0.7533, 0.5613, 0.5437], ["Hf", 0.8948, 0.0742, 0.8034], ["O", 0.3353, 0.7824, 0.0436], ["O", 0.7353, 0.89, 0.9223], ["Hf", 0.4225, 0.9564, 0.0748], ["Hf", 0.8864, 0.7954, 0.897], ["O", 0.8946, 0.0866, 0.4073], ["O", 0.4215, 0.8653, 0.7315], ["O", 0.5423, 0.9316, 0.9397], ["O", 0.4747, 0.5561, 0.0734], ["O", 0.1601, 0.0915, 0.4217], ["O", 0.323, 0.6461, 0.7828], ["O", 0.1925, 0.4488, 0.4188], ["O", 0.0927, 0.2849, 0.5308], ["O", 0.6255, 0.802, 0.0801], ["O", 0.8982, 0.6668, 0.7711], ["O", 0.6373, 0.1386, 0.3066], ["B", 0.9569, 0.299, 0.1219], ["B", 0.7336, 0.6883, 0.2776], ["O", 0.1374, 0.7223, 0.7189], ["O", 0.6378, 0.8133, 0.6986], ["O", 0.3676, 0.2635, 0.4868], ["O", 0.6738, 0.9009, 0.4063], ["B", 0.604, 0.8074, 0.4004], ["O", 0.3216, 0.2402, 0.8737], ["B", 0.3286, 0.1914, 0.9803], ["B", 0.6377, 0.8739, 0.9876], ["Hf", 0.4887, 0.1596, 0.3921], ["B", 0.8278, 0.3558, 0.4585], ["O", 0.9627, 0.6217, 0.5481], ["O", 0.6365, 0.706, 0.3432], ["O", 0.3021, 0.542, 0.2749], ["O", 0.2105, 0.5546, 0.0394], ["B", 0.3002, 0.5032, 0.3852], ["O", 0.341, 0.8927, 0.2119], ["O", 0.9891, 0.1857, 0.1307], ["Hf", 0.2116, 0.2519, 0.4126], ["Hf", 0.7544, 0.3047, 0.9371], ["O", 0.0321, 0.5938, 0.2543]]}, "structure_after_r2scan": {"lattice_angstrom": [[11.591, -0.047, 0.117], [-0.047, 11.403, 0.461], [0.117, 0.461, 11.311]], "sites_fractional": [["B", 0.365, 0.3495, 0.8445], ["O", 0.3817, 0.4737, 0.451], ["O", 0.2421, 0.3241, 0.2457], ["B", 0.8022, 0.5975, 0.814], ["O", 0.1218, 0.9079, 0.5658], ["O", 0.7113, 0.6007, 0.1947], ["O", 0.1619, 0.7825, 0.1659], ["Hf", 0.8864, 0.0508, 0.0851], ["O", 0.3816, 0.3735, 0.7276], ["O", 0.2948, 0.9993, 0.621], ["O", 0.0071, 0.4418, 0.7277], ["O", 0.3717, 0.1796, 0.3076], ["O", 0.6678, 0.4612, 0.025], ["O", 0.9293, 0.9009, 0.7365], ["Hf", 0.7252, 0.4196, 0.2059], ["B", 0.6793, 0.5604, 0.6294], ["Hf", 0.0094, 0.0487, 0.5098], ["O", 0.5618, 0.5634, 0.6042], ["B", 0.6751, 0.296, 0.5826], ["Hf", 0.3429, 0.6168, 0.9586], ["O", 0.7927, 0.2944, 0.5587], ["B", 0.2747, 0.7972, 0.1462], ["B", 0.9161, 0.399, 0.7879], ["O", 0.5943, 0.2701, 0.4993], ["Hf", 0.1475, 0.4949, 0.2014], ["O", 0.8207, 0.7478, 0.2843], ["O", 0.4951, 0.7718, 0.485], ["O", 0.4974, 0.0559, 0.6284], ["O", 0.8829, 0.2823, 0.8107], ["Hf", 0.6212, 0.639, 0.024], ["Hf", 0.5028, 0.3801, 0.0551], ["O", 0.7375, 0.075, 0.7166], ["O", 0.9832, 0.1272, 0.6527], ["O", 0.7634, 0.6551, 0.9194], ["B", 0.4108, 0.858, 0.4679], ["B", 0.238, 0.9111, 0.5682], ["O", 0.9371, 0.9778, 0.9392], ["Hf", 0.9944, 0.7779, 0.6348], ["O", 0.4373, 0.9671, 0.4241], ["O", 0.3658, 0.2511, 0.0986], ["O", 0.9545, 0.7415, 0.0295], ["Hf", 0.4703, 0.3837, 0.5807], ["B", 0.8823, 0.5484, 0.5272], ["O", 0.0215, 0.3817, 0.1585], ["O", 0.9473, 0.928, 0.2139], ["B", 0.3246, 0.2473, 0.2188], ["B", 0.4053, 0.9782, 0.6555], ["Hf", 0.9958, 0.755, 0.1901], ["Hf", 0.0982, 0.464, 0.5773], ["O", 0.9289, 0.871, 0.4881], ["B", 0.6341, 0.0597, 0.2256], ["O", 0.5723, 0.3542, 0.216], ["O", 0.7433, 0.018, 0.1962], ["Hf", 0.8263, 0.9305, 0.3555], ["Hf", 0.6106, 0.9645, 0.7448], ["B", 0.2267, 0.6497, 0.7059], ["O", 0.7881, 0.1426, 0.9617], ["Hf", 0.5096, 0.7073, 0.7055], ["O", 0.8331, 0.3278, 0.0989], ["O", 0.582, 0.2773, 0.949], ["O", 0.2214, 0.5657, 0.6274], ["O", 0.3027, 0.8277, 0.5156], ["O", 0.7012, 0.5871, 0.7407], ["O", 0.3288, 0.0653, 0.024], ["O", 0.5209, 0.6779, 0.8795], ["O", 0.6297, 0.3461, 0.6765], ["O", 0.9265, 0.442, 0.4898], ["O", 0.5436, 0.0347, 0.1575], ["O", 0.7986, 0.371, 0.3544], ["O", 0.384, 0.4357, 0.9208], ["O", 0.837, 0.4704, 0.846], ["O", 0.7646, 0.5537, 0.5422], ["Hf", 0.8856, 0.0914, 0.7908], ["O", 0.332, 0.7757, 0.0361], ["O", 0.7241, 0.8915, 0.9039], ["Hf", 0.4341, 0.9393, 0.0817], ["Hf", 0.8781, 0.8047, 0.8889], ["O", 0.8797, 0.0821, 0.4032], ["O", 0.4355, 0.8757, 0.7177], ["O", 0.5372, 0.9542, 0.918], ["O", 0.4702, 0.5574, 0.0747], ["O", 0.1344, 0.1343, 0.423], ["O", 0.3281, 0.6554, 0.7729], ["O", 0.1809, 0.4568, 0.4044], ["O", 0.1563, 0.3081, 0.5857], ["O", 0.599, 0.8135, 0.0672], ["O", 0.8941, 0.6759, 0.7653], ["O", 0.6229, 0.1193, 0.3228], ["B", 0.9535, 0.2984, 0.1243], ["B", 0.7225, 0.6851, 0.279], ["O", 0.1377, 0.7232, 0.7209], ["O", 0.6448, 0.8141, 0.6873], ["O", 0.3808, 0.2424, 0.5223], ["O", 0.6691, 0.8795, 0.4243], ["B", 0.6009, 0.7858, 0.4189], ["O", 0.3334, 0.237, 0.8912], ["B", 0.3397, 0.1813, 0.0014], ["B", 0.6247, 0.8865, 0.9683], ["Hf", 0.491, 0.1313, 0.4353], ["B", 0.8373, 0.3609, 0.4647], ["O", 0.9669, 0.6258, 0.5445], ["O", 0.6252, 0.696, 0.3482], ["O", 0.2976, 0.5695, 0.2705], ["O", 0.2063, 0.5534, 0.0416], ["B", 0.2967, 0.51, 0.3761], ["O", 0.3458, 0.8587, 0.215], ["O", 0.9839, 0.1865, 0.1075], ["Hf", 0.232, 0.2695, 0.4381], ["Hf", 0.7473, 0.313, 0.9354], ["O", 0.0252, 0.5957, 0.256]]}, "run_times": ["r²SCAN and HSE06 on the channel's crystal in our DFT code (8 atoms): 28 s on 16 vCPUs (AMD EPYC).", "melt, quench and vibrations of the glass with PET-MAD, 6 runs (110 atoms): 899 to 1,088 s each on 4 vCPUs (Intel Xeon).", "r²SCAN relaxation of the glass in our DFT code, 6 runs (110 atoms): 247 to 1,365 s each on 16 vCPUs (AMD EPYC, Intel Xeon).", "levels of the glass in our DFT code, once with HSE06 and twice with dielectric-dependent PBE0, 6 runs (110 atoms): 320 to 625 s each on 16 vCPUs (AMD EPYC, Intel Xeon).", "melt and quench of the insulator on the channel with PET-MAD, 10 runs (254 atoms): 606 to 1,537 s each on 16 vCPUs (AMD EPYC, Intel Xeon).", "r²SCAN relaxation of the stack in our DFT code, 10 runs (254 atoms): 384 to 1,019 s each on 16 vCPUs (Intel Xeon)."]}